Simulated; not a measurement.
{"formula": "Ag2In2TeS3", "space_group": "C2", "property": "core-level binding energy in X-ray photoemission", "of": {"line": "In 3d5/2"}, "method": {"name": "HSE06 without the valence electrons' spin–orbit coupling, with a core electron taken out of one atom in a supercell of 48 atoms, and the valence electrons relaxed (ΔSCF)", "program": "dft", "known_error": "In our tests without moments, this calculation in HSE06 put 15 measured lines of elements past Ti too low by 0.4 to 2.8 eV, so only differences between one element's crystals should be set against measurements."}, "notes": ["The hole leaves the supercell charged. The DFT code adds 0.26 eV for its periodic images, with the electrons' permittivity of 7.3 to 7.6 that it gives in r²SCAN.", "Counted from the valence band's top, an energy tells as much of that top as of the atom's charge, and a spectrum that is counted from the Fermi level would lie higher.", "If the valence band's top is mainly of the p states of Te, spin–orbit coupling would raise it, and the energy with it, by tenths of an eV.", "The energies are the calculation's own, with no measured line to set their scale. In the supercell, the DFT code's search for a lower state of the electrons was off. Satellites, vibrations and surfaces are left out.", "The remaining notes are on the crystal's structure and ground state.", "r²SCAN+rVV10 puts Cu's and Ag's filled d levels too high, so such a compound's gap is typically 0.6 to 1.1 eV too narrow, and can close."], "structure": {"cell": {"a": 13.012, "b": 5.93, "c": 6.091, "beta": 116.75}, "sites": [["Ag", "4c", 0.1423, 0, 0.8636], ["In", "4c", 0.1276, 0.4635, 0.3885], ["Te", "2a", 0, 0.7439, 0], ["S", "2b", 0, 0.2295, 0.5], ["S", "4c", 0.2488, 0.2185, 0.2667]], "relaxed_in": "r²SCAN+rVV10", "starting_structure": "a calculated one, made by putting other elements into a structure from the Materials Project or the Crystallography Open Database and relaxing it with the learned potential PET-OMat"}, "values": {"binding_energy_from_the_valence_band_top_eV": 441.5, "counted_from": "the valence band's top"}, "ground_state": {"method": "r²SCAN+rVV10", "program": "dft", "energy_above_hull_meV_per_atom": 43, "magnetic_order": "none"}, "notes_on_the_results": {"notes": ["The same calculation in plain r²SCAN gives 444.21 eV. Part of that difference is the core's own, and alike in all of the element's crystals."]}, "run_times": {"this_property": ["HSE06 single point (8 atoms, 48 k-points): 41 s on 16 vCPUs (Intel Xeon).", "r²SCAN DFPT permittivity and Born charges with their ground state (8 atoms, 147 k-points, further k-points of its own for the field's response): 2.8 min on 16 vCPUs (Intel Xeon).", "pydefect, image-charge correction: 2 s on 4 vCPUs (AMD EPYC).", "HSE06 ΔSCF core-level binding energy from a ground state and a spin-polarised core-hole run (48 atoms, 9 k-points): 24 min on 32 vCPUs (AMD EPYC).", "r²SCAN+rVV10 single point (8 atoms, 54 k-points): 21 s on 4 vCPUs (Intel Xeon).", "r²SCAN single point (8 atoms, 54 k-points): 14 s on 4 vCPUs (Intel Xeon).", "r²SCAN ΔSCF core-level binding energy from a ground state and a spin-polarised core-hole run (48 atoms, 9 k-points): 2.8 min on 16 vCPUs (Intel Xeon).", "Together these used 15 vCPU-hours."]}}